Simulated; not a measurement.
{"formula": "BaSrAg2Se2F2", "space_group": "P4mm", "property": "relaxed structure and formation energy", "method": {"name": "r²SCAN", "program": "dft", "known_error": "On compounds other than oxides and halides in our tests, it missed measured formation enthalpies by 0.06 eV per atom and volumes by 1.6% on average. Its competing phases and elements may have used any of our builds. Put on one zero, their energies agreed within 0.13 meV per atom in nine of ten, but about one magnetic run in fifty ended in another state."}, "notes": ["A learned potential took the relaxation's first steps, and DFT finished it. No distortion of lower symmetry was looked for, except any that an order of spins or orbitals brings, so the crystal may be unstable against one.", "The hull is built from a list of measured and predicted phases of these elements, in the same method. Most of those were relaxed by a learned potential and then loosely by DFT, which in a few left the potential's cell as it was.", "In our tests the cohesive energies of 22 transition metals missed by 0.4 eV per atom on average, and a compound carries its elements' errors in proportion.", "A label such as Se1 counts that element's sites, in the structure's order.", "Our list of phases has no other structure of this formula, so none was compared.", "r²SCAN puts Cu's and Ag's filled d levels too high, so such a compound's gap is typically 0.6 to 1.1 eV too narrow, and can close."], "structure": {"cell": {"a": 4.256, "c": 9.424}, "sites": [["Ag", "2c", 0.5, 0, 0], ["Ba", "1a", 0, 0, 0.3513], ["Sr", "1b", 0.5, 0.5, 0.6582], ["Se", "1a", 0, 0, 0.8124], ["Se", "1b", 0.5, 0.5, 0.1905], ["F", "2c", 0.5, 0, 0.5182]], "relaxed_in": "r²SCAN", "before_relaxation": {"source": "a calculated one from the Open Quantum Materials Database", "space_group": "P4mm", "cell": {"a": 4.286, "c": 9.305}, "sites": [["Ag", "2c", 0.5, 0, 0], ["Ba", "1a", 0, 0, 0.349], ["Sr", "1b", 0.5, 0.5, 0.6617], ["Se", "1a", 0, 0, 0.813], ["Se", "1b", 0.5, 0.5, 0.192], ["F", "2c", 0.5, 0, 0.5202]]}}, "values": {"formation_energy_eV_per_atom": -2.265, "energy_above_hull_meV_per_atom": 7, "cohesive_energy_eV_per_atom": 4.31, "band_gap_eV": 1.62, "gap_is_direct": true, "least_direct_gap_eV": 1.62, "density_g_per_cm3": 6.19, "volume_Å3_per_atom": 21.33, "magnetic_order": "none", "dimensions_of_bonding": 3, "is_polar": true, "nearest_neighbours_Å": {"Sr–F": 2.5, "Ba–F": 2.65, "Ag–Se": 2.77}, "neighbours": {"Ag": "4 Se (2 at 2.77 and 2 at 2.78 Å) and 4 Ag at 3.01 Å [AgSe₄ tetrahedron, angles 100 to 114°]", "Ba": "4 F at 2.65 Å and 4 Se at 3.37 Å [BaF₄Se₄ square antiprism]", "Sr": "4 F at 2.50 Å and 4 Se at 3.34 Å", "Se1": "4 Ag at 2.77 Å and 4 Sr at 3.34 Å", "Se2": "4 Ag at 2.78 Å and 4 Ba at 3.37 Å", "F": "2 Sr at 2.50 Å and 2 Ba at 2.65 Å"}, "shortest_distances_of_other_pairs_Å": {"Ag–Sr": 3.86, "Ag–Ba": 3.94}, "lowest_mixture_of_other_formulas": [{"formula": "BaAgSeF", "space_group": "P4/nmm", "share_of_atoms": 0.5, "formation_energy_eV_per_atom": -2.28, "structure_is_from": "the Materials Project"}, {"formula": "SrAgSeF", "space_group": "P4/nmm", "share_of_atoms": 0.5, "formation_energy_eV_per_atom": -2.264, "structure_is_from": "Alexandria"}], "energy_above_that_mixture_meV_per_atom": 7}, "notes_on_the_results": {"notes": ["Through its 4 Se, Ag shares edges with 4 Ag, 2 Ba and 2 Sr, and corners with 4 Ag (Ag–Se–Ag 100 to 101°), 4 Ba and 4 Sr. Through its 4 Se and 4 F, Ba shares faces with 4 Ba, edges with 4 Ag and 4 Sr, and corners with 8 Ag and 4 Ba. Through its 4 Se and 4 F, Sr shares faces with 4 Sr, edges with 4 Ag and 4 Ba, and corners with 8 Ag and 4 Sr.", "The formation energy is relative to fcc Ag, bcc Ba, fcc Sr (ferromagnetic in r²SCAN, unlike the real metal; the moments lower that metal by about 8 meV per Sr atom), trigonal Se and F₂ molecules.", "No moments survive from a start with parallel spins.", "The band gap is direct, at Γ."]}, "run_times": {"relaxation_and_ground_state": ["The learned potential PET-MAD, first guess at the structure, which DFT may not use (8 atoms): 11 s on 4 vCPUs (Intel Xeon).", "r²SCAN single point, 2 runs (8 atoms): 17 s (216 k-points) and 21 s (64 k-points, spin-polarised) on 4 vCPUs (AMD EPYC).", "r²SCAN relaxation (8 atoms, 64 k-points, 5 steps): 15 s on 4 vCPUs (AMD EPYC).", "r²SCAN single point with band energies, 2 runs (8 atoms, 64 k-points): 8 s (bands at 3 k-points) and 24 s (bands at 58 k-points) on 4 vCPUs (AMD EPYC).", "Together these used 6.4 vCPU-minutes."]}}